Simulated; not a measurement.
{"formula": "RbMnCl3·2H2O", "space_group": "P-1", "property": "infrared spectrum", "method": {"name": "r²SCAN+U (U = 1.7 eV on Mn), from the harmonic vibrations at Γ and the Born charges, with those charges from Berry phases, and with the electronic permittivity in HSE06", "program": "dft", "known_error": "In our tests of r²SCAN on 200 measured infrared and Raman lines of 41 crystals, half of the frequencies were within 1.6% and nine in ten within 7%, soft ones worst, but no intensity was compared with a measurement; none of those tests was on a magnet."}, "notes": ["By symmetry, the optical modes are 33Ag, seen in Raman spectra alone; and 30Au, seen in infrared spectra alone.", "Only a few kinds of bond are examined in naming a mode's motion, so it may also stretch others.", "The lines are at their harmonic, transverse frequencies, and a negative one is imaginary. Stability away from Γ wasn't calculated. Intensities are areas, averaged over directions and for a mole of the formula as it's written. A relative one has the largest as 100, and is null where symmetry forbids the line. Only the main shares of the kinetic energy are given.", "Harmonic stretches of bonds to H lie several per cent above the real ones.", "The remaining notes are on the crystal's structure and ground state.", "In our tests on five chlorides and bromides, the gap in r²SCAN with a U was up to 1.5 eV too narrow.", "r²SCAN+U can choose the wrong magnetic order, or give one to a crystal that really has none."], "caution": "Some of these results are doubtful; see the notes after them.", "structure": {"cell": {"a": 6.579, "b": 7.024, "c": 8.997, "alpha": 91.91, "beta": 108.27, "gamma": 113.06}, "sites": [["Rb", "2i", 0.24, 0.0642, 0.3291], ["Mn", "2i", 0.4989, 0.3309, 0.8308], ["O", "2i", 0.2487, 0.7523, 0.999], ["O", "2i", 0.2439, 0.4251, 0.6701], ["H", "2i", 0.0866, 0.7164, 0.9907], ["H", "2i", 0.1239, 0.4544, 0.694], ["H", "2i", 0.2491, 0.4735, 0.5704], ["H", "2i", 0.2687, 0.8158, 0.9065], ["Cl", "2i", 0.2601, 0.5801, 0.3465], ["Cl", "2i", 0.2545, 0.2816, 0.0085], ["Cl", "2i", 0.2728, 0.9533, 0.693]], "relaxed_in": "r²SCAN+U (U = 1.7 eV on Mn)", "starting_structure": "a measured one from the Crystallography Open Database"}, "values": {"infrared_active_lines": 30, "strongest_line_cm-1": 3472, "its_intensity_km_per_mol": 1635, "total_intensity_km_per_mol": 6695, "highest_polar_longitudinal_frequency_cm-1": 3659, "lines": [{"frequency_cm-1": -13, "symmetry": "Ag", "relative_intensity": null, "raman_active": true, "kinetic_energy": "Rb 40%, Cl 33%, O 25%"}, {"frequency_cm-1": 25, "symmetry": "Au", "relative_intensity": 0, "raman_active": false, "kinetic_energy": "O 37%, Cl 37%, Rb 21%"}, {"frequency_cm-1": 44, "symmetry": "Ag", "relative_intensity": null, "raman_active": true, "kinetic_energy": "Rb 93%"}, {"frequency_cm-1": 47, "symmetry": "Au", "relative_intensity": 3, "raman_active": false, "kinetic_energy": "Rb 59%, O 18%, Cl 17%"}, {"frequency_cm-1": 53, "symmetry": "Ag", "relative_intensity": null, "raman_active": true, "kinetic_energy": "Cl 43%, Rb 40%"}, {"frequency_cm-1": 65, "symmetry": "Ag", "relative_intensity": null, "raman_active": true, "kinetic_energy": "Cl 29%, O 28%, Mn 22%"}, {"frequency_cm-1": 76, "symmetry": "Au", "relative_intensity": 1, "raman_active": false, "kinetic_energy": "Rb 56%, Cl 22%"}, {"frequency_cm-1": 77, "symmetry": "Au", "relative_intensity": 0, "raman_active": false, "kinetic_energy": "Rb 39%, Cl 30%, O 18%"}, {"frequency_cm-1": 80, "symmetry": "Ag", "relative_intensity": null, "raman_active": true, "kinetic_energy": "Rb 41%, Cl 26%, O 21%"}, {"frequency_cm-1": 81, "symmetry": "Ag", "relative_intensity": null, "raman_active": true, "kinetic_energy": "Cl 33%, Rb 28%, O 24%"}, {"frequency_cm-1": 92, "symmetry": "Ag", "relative_intensity": null, "raman_active": true, "kinetic_energy": "Cl 72%, O 17%"}, {"frequency_cm-1": 97, "symmetry": "Au", "relative_intensity": 1, "raman_active": false, "kinetic_energy": "Cl 87%"}, {"frequency_cm-1": 102, "symmetry": "Au", "relative_intensity": 0, "raman_active": false, "kinetic_energy": "Cl 50%, O 29%"}, {"frequency_cm-1": 106, "symmetry": "Ag", "relative_intensity": null, "raman_active": true, "kinetic_energy": "Cl 42%, O 31%, Mn 22%"}, {"frequency_cm-1": 112, "symmetry": "Ag", "relative_intensity": null, "raman_active": true, "kinetic_energy": "Mn 33%, Cl 33%, O 23%"}, {"frequency_cm-1": 118, "symmetry": "Ag", "relative_intensity": null, "raman_active": true, "kinetic_energy": "O 36%, Cl 35%, Mn 23%"}, {"frequency_cm-1": 120, "symmetry": "Ag", "relative_intensity": null, "raman_active": true, "kinetic_energy": "Cl 72%, O 17%"}, {"frequency_cm-1": 125, "symmetry": "Au", "relative_intensity": 1, "raman_active": false, "kinetic_energy": "Cl 44%, O 41%"}, {"frequency_cm-1": 131, "symmetry": "Ag", "relative_intensity": null, "raman_active": true, "kinetic_energy": "Cl 52%, Mn 33%"}, {"frequency_cm-1": 139, "symmetry": "Au", "relative_intensity": 3, "raman_active": false, "kinetic_energy": "Cl 70%, Mn 21%"}, {"frequency_cm-1": 144, "symmetry": "Au", "relative_intensity": 1, "raman_active": false, "kinetic_energy": "Cl 54%, O 31%"}, {"frequency_cm-1": 147, "symmetry": "Au", "relative_intensity": 8, "raman_active": false, "kinetic_energy": "Cl 54%, Mn 36%"}, {"frequency_cm-1": 155, "symmetry": "Ag", "relative_intensity": null, "raman_active": true, "kinetic_energy": "Cl 71%, O 18%"}, {"frequency_cm-1": 157, "symmetry": "Au", "relative_intensity": 0, "raman_active": false, "kinetic_energy": "Cl 62%, O 33%"}, {"frequency_cm-1": 159, "symmetry": "Ag", "relative_intensity": null, "raman_active": true, "kinetic_energy": "Cl 64%, O 19%, Mn 16%"}, {"frequency_cm-1": 173, "symmetry": "Au", "relative_intensity": 1, "raman_active": false, "kinetic_energy": "Cl 39%, O 37%, Mn 16%"}, {"frequency_cm-1": 175, "symmetry": "Ag", "relative_intensity": null, "raman_active": true, "kinetic_energy": "Cl 50%, O 37%"}, {"frequency_cm-1": 184, "symmetry": "Ag", "relative_intensity": null, "raman_active": true, "kinetic_energy": "O 49%, Cl 41%", "motion": "shifts H₂O groups"}, {"frequency_cm-1": 188, "symmetry": "Au", "relative_intensity": 0, "raman_active": false, "kinetic_energy": "O 55%, Cl 21%", "motion": "shifts H₂O groups"}, {"frequency_cm-1": 192, "symmetry": "Ag", "relative_intensity": null, "raman_active": true, "kinetic_energy": "Cl 63%, O 17%, Mn 16%"}, {"frequency_cm-1": 201, "symmetry": "Au", "relative_intensity": 7, "raman_active": false, "kinetic_energy": "Cl 55%, Mn 32%"}, {"frequency_cm-1": 209, "symmetry": "Au", "relative_intensity": 9, "raman_active": false, "kinetic_energy": "Cl 62%, Mn 27%"}, {"frequency_cm-1": 218, "symmetry": "Ag", "relative_intensity": null, "raman_active": true, "kinetic_energy": "Cl 55%, Mn 26%, O 16%"}, {"frequency_cm-1": 228, "symmetry": "Au", "relative_intensity": 8, "raman_active": false, "kinetic_energy": "Cl 69%, O 18%"}, {"frequency_cm-1": 231, "symmetry": "Ag", "relative_intensity": null, "raman_active": true, "kinetic_energy": "Cl 67%, Mn 27%"}, {"frequency_cm-1": 312, "symmetry": "Au", "relative_intensity": 1, "raman_active": false, "kinetic_energy": "O 77%", "motion": "shifts H₂O groups"}, {"frequency_cm-1": 327, "symmetry": "Ag", "relative_intensity": null, "raman_active": true, "kinetic_energy": "O 75%", "motion": "shifts H₂O groups"}, {"frequency_cm-1": 356, "symmetry": "Ag", "relative_intensity": null, "raman_active": true, "kinetic_energy": "O 59%, Mn 21%, H 18%", "motion": "shifts H₂O groups"}, {"frequency_cm-1": 357, "symmetry": "Au", "relative_intensity": 2, "raman_active": false, "kinetic_energy": "O 57%, Mn 24%, H 17%", "motion": "shifts H₂O groups"}, {"frequency_cm-1": 391, "symmetry": "Au", "relative_intensity": 5, "raman_active": false, "kinetic_energy": "H 90%", "motion": "turns H₂O groups"}, {"frequency_cm-1": 402, "symmetry": "Au", "relative_intensity": 26, "raman_active": false, "kinetic_energy": "H 92%", "motion": "turns H₂O groups"}, {"frequency_cm-1": 410, "symmetry": "Ag", "relative_intensity": null, "raman_active": true, "kinetic_energy": "H 86%", "motion": "turns H₂O groups"}, {"frequency_cm-1": 475, "symmetry": "Ag", "relative_intensity": null, "raman_active": true, "kinetic_energy": "H 96%", "motion": "turns H₂O groups"}, {"frequency_cm-1": 510, "symmetry": "Ag", "relative_intensity": null, "raman_active": true, "kinetic_energy": "H 98%", "motion": "turns H₂O groups"}, {"frequency_cm-1": 519, "symmetry": "Au", "relative_intensity": 8, "raman_active": false, "kinetic_energy": "H 98%", "motion": "turns H₂O groups"}, {"frequency_cm-1": 538, "symmetry": "Au", "relative_intensity": 0, "raman_active": false, "kinetic_energy": "H 95%", "motion": "turns H₂O groups"}, {"frequency_cm-1": 571, "symmetry": "Ag", "relative_intensity": null, "raman_active": true, "kinetic_energy": "H 93%", "motion": "turns H₂O groups"}, {"frequency_cm-1": 580, "symmetry": "Ag", "relative_intensity": null, "raman_active": true, "kinetic_energy": "H 96%", "motion": "turns H₂O groups"}, {"frequency_cm-1": 585, "symmetry": "Au", "relative_intensity": 6, "raman_active": false, "kinetic_energy": "H 91%", "motion": "turns H₂O groups"}, {"frequency_cm-1": 604, "symmetry": "Au", "relative_intensity": 4, "raman_active": false, "kinetic_energy": "H 93%", "motion": "turns H₂O groups"}, {"frequency_cm-1": 614, "symmetry": "Ag", "relative_intensity": null, "raman_active": true, "kinetic_energy": "H 93%", "motion": "turns H₂O groups"}, {"frequency_cm-1": 1619, "symmetry": "Au", "relative_intensity": 9, "raman_active": false, "kinetic_energy": "H 92%", "motion": "bends H₂O groups"}, {"frequency_cm-1": 1630, "symmetry": "Au", "relative_intensity": 5, "raman_active": false, "kinetic_energy": "H 92%", "motion": "bends H₂O groups"}, {"frequency_cm-1": 1636, "symmetry": "Ag", "relative_intensity": null, "raman_active": true, "kinetic_energy": "H 93%", "motion": "bends H₂O groups"}, {"frequency_cm-1": 1646, "symmetry": "Ag", "relative_intensity": null, "raman_active": true, "kinetic_energy": "H 93%", "motion": "bends H₂O groups"}, {"frequency_cm-1": 3467, "symmetry": "Ag", "relative_intensity": null, "raman_active": true, "kinetic_energy": "H 95%", "motion": "stretches O–H"}, {"frequency_cm-1": 3472, "symmetry": "Au", "relative_intensity": 100, "raman_active": false, "kinetic_energy": "H 95%", "motion": "stretches O–H"}, {"frequency_cm-1": 3515, "symmetry": "Ag", "relative_intensity": null, "raman_active": true, "kinetic_energy": "H 95%", "motion": "stretches O–H"}, {"frequency_cm-1": 3521, "symmetry": "Au", "relative_intensity": 51, "raman_active": false, "kinetic_energy": "H 96%", "motion": "stretches O–H"}, {"frequency_cm-1": 3598, "symmetry": "Ag", "relative_intensity": null, "raman_active": true, "kinetic_energy": "H 93%", "motion": "stretches O–H"}, {"frequency_cm-1": 3601, "symmetry": "Au", "relative_intensity": 79, "raman_active": false, "kinetic_energy": "H 94%", "motion": "stretches O–H"}, {"frequency_cm-1": 3623, "symmetry": "Ag", "relative_intensity": null, "raman_active": true, "kinetic_energy": "H 94%", "motion": "stretches O–H"}, {"frequency_cm-1": 3635, "symmetry": "Au", "relative_intensity": 66, "raman_active": false, "kinetic_energy": "H 93%", "motion": "stretches O–H antisymmetrically"}]}, "ground_state": {"method": "r²SCAN+U", "program": "dft", "energy_above_hull_meV_per_atom": 0, "magnetic_order": "antiferromagnetic"}, "notes_on_the_results": {"notes": ["Those differ slightly, which adds to the error of any difference between the runs, and can by itself fail a check.", "The field's k-mesh was a little too coarse. So HSE06's response is corrected by half of the change that PBEsol+U shows from that mesh to a converged one, since HSE06's electronic permittivity changed by about that share in our tests. Uncorrected, the mean electronic permittivity is 2.58. In our tests HSE06's electronic permittivity was 5% below the measured one in MnO, and 7 to 25% below PBEsol+U's in four oxides.", "The Born charges, as means over directions and each element's atoms, are 1.23 for Rb, 2.26 for Mn, −1.16 for O, 0.58 for H and −1.16 for Cl. A line's dipole needn't follow from the mean Born charges, since their principal values run from −1.41 to −0.82 for O, from 0.25 to 1.20 for H and from −1.64 to −0.76 for Cl.", "The polar mode at 25 cm⁻¹ is so soft that a small error in the forces would move it far.", "The lowest vibration at Γ, at 13i cm⁻¹, is too near zero to tell whether the crystal would distort."]}, "run_times": {"this_property": ["r²SCAN+U finite-difference Γ-point phonons with their ground state (44 atoms, 18 k-points, spin-polarised): 19 min on 16 vCPUs (AMD EPYC).", "r²SCAN+U single point with Berry-phase polarisation, 67 runs (44 atoms, 24 k-points, spin-polarised): 17 to 49 s each on 16 vCPUs (AMD EPYC), summing to 40 min.", "HSE06 single point (44 atoms, 6 k-points, spin-polarised): 51 s on 16 vCPUs (AMD EPYC).", "HSE06 DFPT permittivity and Born charges with their ground state (44 atoms, 6 k-points, spin-polarised): 33 min on 32 vCPUs (AMD EPYC).", "PBEsol+U single point, 2 runs (44 atoms, spin-polarised): 14 s (18 k-points) and 32 s (72 k-points) on 16 vCPUs (AMD EPYC).", "PBEsol+U single point with band energies, 2 runs (44 atoms, 72 k-points, spin-polarised): 52 s (bands at 44 k-points) and 71 s (bands at 94 k-points) on 16 vCPUs (AMD EPYC).", "PBEsol+U DFPT permittivity and Born charges with their ground state (44 atoms, 6 k-points, spin-polarised): 2.3 min on 16 vCPUs (AMD EPYC).", "PBEsol+U DFPT permittivity and Born charges with their ground state (44 atoms, 18 k-points, further k-points of its own for the field's response, spin-polarised): 89 s on 16 vCPUs (AMD EPYC).", "Together these used 35 vCPU-hours."]}}